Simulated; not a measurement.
{"material": "amorphous In₇₅Zn₂₅ oxide", "nominal_atomic_percent": {"In": 31.58, "O": 57.89, "Zn": 10.53}, "how_its_cells_were_made": "The learned potential PET-MAD-S 1.6 cooled 6 melts of about 101 atoms (starting temperature 3200 to 3600 K) at 70 to 78 K/ps, with its pressure corrected to DFT's, to 45% of their starting temperature, and then to 300 K in a few ps. VASP, in r²SCAN+rVV10 without spin, then relaxed each glass's atoms and volume at 0 K. Springs kept the hot anions from pairing. So fast a quench leaves more disorder than a real glass has, and the composition may really crystallise or unmix.", "cell": "Number 1 of 6. One cell's values scatter about the glass's.", "atoms_in_the_cell": {"In": 32, "O": 59, "Zn": 11}, "structure": {"method": "A learned potential's quench, last relaxed in r²SCAN+rVV10 by our DFT code.", "cubic_cell_side_angstrom": 11.022, "positions_angstrom": {"In": [[10.79, 8.5, 5.4], [9.23, 5.01, 3.28], [5.88, 4.18, 8.01], [7.6, 10.11, 4.37], [3.45, 7.04, 9.02], [3.17, 1.22, 8.88], [2.08, 0.71, 0.98], [10.86, 3.43, 6.34], [1.78, 3.43, 3.72], [3.71, 10.75, 3.74], [5.23, 1.52, 5.86], [10.77, 0.4, 3.59], [3.94, 6.01, 1.4], [10.55, 2.97, 0.77], [2.19, 4.02, 10.09], [7.25, 4.48, 0.39], [2.54, 9.34, 6.81], [7.44, 2.01, 2.66], [2.82, 3.94, 7.02], [5.59, 4.67, 4.68], [2.94, 7.23, 4.23], [9.38, 10.8, 0.34], [6.63, 7.26, 10.08], [8.02, 1.82, 8.75], [5.88, 7.4, 6.8], [4.39, 3.02, 2.17], [0.06, 1.13, 8.78], [6.41, 9.85, 1.04], [8.87, 6.07, 6.24], [5.64, 9.99, 8.71], [0.82, 9.1, 9.76], [6.19, 7.39, 3.59]], "O": [[9.64, 6.42, 1.75], [7.38, 8.81, 2.65], [9.68, 6.81, 4.43], [10.09, 10.31, 9.38], [0.22, 4.15, 2.53], [8.65, 3.55, 1.74], [3.29, 1.35, 5.09], [1.43, 2.31, 7.46], [6.79, 3.3, 9.64], [5.95, 6.06, 0.68], [4.55, 0.35, 7.56], [2.69, 1.98, 2.49], [1.61, 7.11, 2.54], [7.07, 8.28, 5.32], [1.92, 9.75, 0.34], [5.8, 0.03, 4.52], [7.74, 0.35, 1.49], [9.78, 7.81, 7.07], [5.32, 6.13, 8.67], [8.59, 1.1, 4.19], [3.5, 9.13, 4.97], [4.36, 7.64, 2.59], [1.5, 7.39, 5.75], [0.8, 10.28, 5.97], [9.53, 1.83, 10.23], [2.19, 5.38, 8.42], [2.95, 7.18, 10.99], [4.75, 6.55, 5.18], [1.74, 8.03, 8.28], [6.92, 2.27, 6.96], [6.8, 0.41, 9.68], [7.08, 5.5, 3.45], [3.43, 4.19, 0.65], [1.53, 4.45, 5.52], [10.42, 7.54, 9.74], [7.1, 8.45, 8.28], [10.3, 9.13, 1.33], [8.25, 5.82, 10.13], [1.64, 10.52, 2.97], [3.82, 3.23, 8.79], [1.31, 2.07, 10.4], [3.7, 4.68, 3.34], [10.36, 5.13, 7.58], [9.65, 1.9, 7.35], [0.29, 4.75, 10.83], [0.41, 2.04, 4.7], [4.51, 10.36, 1.85], [5.85, 2.72, 3.89], [6.93, 5.46, 6.59], [9.69, 9.67, 4.09], [1.74, 10.77, 8.56], [7.96, 8.89, 10.86], [4.33, 8.54, 7.74], [9.16, 4.05, 5.2], [10.81, 1.02, 1.55], [5.22, 8.91, 10.51], [4.72, 3.67, 6.3], [3.91, 1.02, 10.79], [6.12, 2.77, 1.13]], "Zn": [[9.32, 7.59, 0.3], [3.67, 8.9, 0.77], [1.09, 8.9, 2.01], [5.65, 1.76, 10.56], [9.04, 8.69, 8.65], [8.37, 2.29, 5.69], [10.1, 5.6, 9.49], [0.53, 5.87, 1.54], [9.3, 8.11, 2.82], [0.76, 6.54, 7.41], [1.61, 0.98, 5.9]]}}, "density": {"method": "The volume that VASP's r²SCAN+rVV10 gave after the learned potential's quench.", "known_error": "It was 4% from the measured density (root mean square) in 45 oxide glasses and dense films.", "g_per_cm3": 6.62}, "thermal_conductivity": {"method": "Calculated by the harmonic theory of Allen and Feldman, in r²SCAN+rVV10 without spin, by our plane-wave PAW DFT code. That relaxed the cell's atoms again at its volume, to 0.003 eV/Å, and found its force constants by perturbation theory, at 500 eV and Γ. They were interpolated to 4×4×4 wavevectors, with the long-ranged forces of the Born charges. A mode's diffusivity sums its couplings to the others by the heat flux, and we gave that sum's delta function a Gaussian's standard deviation of 0.93 meV, which is four spacings of the lower half of the modes. The modes have Bose–Einstein statistics, and the structure is frozen at every temperature. Anharmonicity, the long free paths of sound waves, any electrons' heat and a film's interfaces are left out.", "known_error": "It usually reads low, and it failed its check on films. For about 55 bulk oxide glasses at room temperature, it gave a median 0.8 of the measured value, and 0.65 to 1.1 for eight in ten. About a quarter of those were measured as diffusivities, which we multiplied by our own heat capacities. For 19 oxide and nitride films the median was 0.8 too, but that range was 0.5 to 1.6, and it predicted the changes between one laboratory's films no better than assuming none. In–Zn and In–Ga–Zn oxides read 0.45 to 0.75, and no oxide of Hf or Zr could be checked. Other temperatures are nearly unchecked, and the cold values can be much lower still, as Si₃N₄'s was at 100 K.", "at_300_k_w_per_m_k": 0.836, "along_x_y_and_z_at_300_k_w_per_m_k": [0.842, 0.822, 0.844], "by_temperature_w_per_m_k": {"100 K": 0.494, "150 K": 0.636, "200 K": 0.73, "250 K": 0.793, "300 K": 0.836, "400 K": 0.887, "500 K": 0.914, "600 K": 0.93}}, "dielectric_response": {"method": "Perturbation theory in r²SCAN+rVV10 by our DFT code, on a shifted 2×2×2 mesh, with the ions' part from the harmonic modes at Γ. One soft mode can dominate that part in a cell.", "known_error": "These weren't themselves checked against measurements. In 356 oxide cells both constants were a median 2% above those of a method in VASP, whose static constant erred by about 25% against measured oxides. That one was 1.6 to 1.8 times too high for five of nine films with much La or Zr, and only 0.4 to 0.6 of the four highest measured constants, those of Nb₂O₅, SrTa₂O₆, LaLuO₃ and a bismuth borate.", "electronic_dielectric_constant": 4.55, "static_dielectric_constant": 16.0, "mean_born_charges_e": {"In": 3.22, "O": -2.15, "Zn": 2.15}}, "run_times": ["r²SCAN+rVV10 relaxation, perturbation theory with a field and Allen–Feldman sums in our DFT code (102 atoms): 882 s on 16 vCPUs (AMD EPYC)."]}